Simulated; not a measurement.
{"material": "amorphous SiO₂/largely crystalline HfO₂ with an oxide layer of 75% In and 25% Ge", "family": "dipole layers between amorphous silica and largely crystalline hafnia", "design": {"dopant": "Ge", "codopant": "In", "share": 75}, "added_cations_1e14_per_cm2": {"Ge": 1.81, "In": 5.44}, "method": "Learned potentials made this structure. NEP89 quenched the two films, and PET-MAD relaxed them, and then, with every mass set to 25 u, melted the middle of the stack at 5000 K, held it at 3200 K for 4.5 ps, cooled it to 1400 K in 9 ps and then to 100 K, and relaxed it. r²SCAN at 500 eV (PAW, Γ point, dipole correction) then relaxed it for up to 12 steps, towards 0.12 eV/Å. Atoms tagged 0 stayed where the potentials put them, and those tagged 2 moved as one body. The undoped stacks' and crystalline oxides' values were calculated beforehand in the DFT code, with the same PAW files. A threshold shift is the vacuum step of a blank, which is the same stack with a layer of HfO₂, less this stack's.", "check_against_measurements": "This method missed its check: for six elements, differences between mean shifts were 0.32 V off, where 0.25 was allowed and predicting no change gives 0.44. That supports a large change's direction, and not its size. The other quantities are unchecked. No measured shift was compared for Ge. No measured shift was compared for In.", "limits": "There is no silicon channel, gate metal or fixed charge, and the layer was put at the interface by hand. The potentials have no explicit long-range electrostatics. PET-MAD's energies favour large dipoles more than r²SCAN's do, so it probably exaggerates differences between layers. The slab's free faces can set its gap. The melt's height is fixed by an assumed volume for each oxide, which the added thickness mostly repeats.", "note": "This is one small glass. Its step scatters from glass to glass by 0.6 to 1.2 V, depending on the layer, so only the mean of many is a prediction. A state's shares are as the DFT code divides it among the atoms, and another division would give other shares.", "zero_of_the_shifts": "The blank only adds HfO₂ to HfO₂, which should shift nothing, yet its vacuum step lies 0.26 ± 0.05 V from that of the stack with no layer, for an unknown cause. So the zero of these shifts is unsure by about that much, and those from the blank were mostly more negative than the measured ones. This layer's mean shift is negative from the blank and positive from the stack with no layer, so the calculation doesn't show which way it moves a threshold.", "threshold_shift_of_all_cells_V": {"mean": -0.143, "standard_error": 0.076, "cells": 127, "mean_from_the_stack_with_no_layer": 0.118}, "r2SCAN": {"vacuum_step_hafnia_less_silica_eV": -1.654, "slab_gap_eV": 3.384, "highest_filled_state_shares": {"Si": 0.02, "O": 0.95, "Hf": 0.01, "In": 0.01, "Ge": 0.0}, "lowest_empty_state_shares": {"Si": 0.03, "O": 0.54, "Hf": 0.09, "In": 0.32, "Ge": 0.02}, "threshold_shift_V": 1.032, "largest_force_left_eV_per_angstrom": 0.068, "dopants": {"Ge": {"effective_coordination_number": 3.93, "oxygen_bond_angstrom": 1.77, "share_of_its_oxygens_on_Si": 0.25, "share_of_its_oxygens_on_Hf": 0.62}, "In": {"effective_coordination_number": 4.95, "oxygen_bond_angstrom": 2.153, "share_of_its_oxygens_on_Si": 0.5, "share_of_its_oxygens_on_Hf": 0.58}}, "Si_O_Si_bridges": 37, "oxygens_on_one_Si": 22, "O_O_bonds": 0}, "structure_from_the_learned_potentials": {"cell_angstrom": [10.5, 10.5, 29.0], "elements": "Si O O Si Si O O O O Si O O O Si O Si O Si O O O O Si O Si Si Si Si O O Si O O O Si Si Si Si O O O O Si O O O Si O O O O O O O O Si O O O O O O O O O Si O Si O Si O Si O O O Hf O O Hf O Hf Hf Hf O O Hf Hf O Hf O O O Hf O Hf O O O O O Hf Hf O O Hf O Hf O O O O O O Hf Hf O O Hf O O O O O Hf O Hf O O O Hf O Hf O O O Hf Hf O O Hf O O O O O O In In Ge O Ge O O O O O O In O In O O In In O", "tags": "011110101110101011011100011100110011010010000101001111111101111000100001212211212121211222211211112122212211112111122122121122222212211212112121111111111111111111111", "positions_angstrom": [[6.169, 8.598, 8.408], [1.883, 6.565, 13.744], [10.022, 3.225, 9.585], [1.672, 7.891, 12.837], [9.244, 3.934, 13.672], [3.147, 6.063, 6.649], [1.941, 7.515, 11.279], [7.966, 6.501, 5.906], [5.441, 8.007, 9.726], [9.51, 7.875, 16.826], [6.846, 1.42, 12.32], [3.481, 0.656, 8.069], [8.085, 2.902, 14.366], [1.668, 5.991, 7.339], [6.338, 8.551, 12.07], [1.436, 3.488, 6.04], [8.647, 6.592, 16.257], [2.212, 9.928, 19.153], [7.749, 8.847, 8.6], [2.855, 0.09, 15.688], [4.979, 1.328, 10.068], [10.191, 8.001, 10.048], [9.06, 3.06, 6.386], [9.16, 4.525, 7.03], [2.323, 1.757, 8.256], [10.476, 3.902, 10.974], [4.907, 4.766, 12.345], [0.927, 6.896, 10.158], [2.502, 4.258, 5.027], [5.231, 5.897, 5.249], [8.709, 7.737, 9.383], [9.27, 3.452, 12.053], [0.892, 1.212, 8.778], [1.892, 6.64, 8.819], [6.209, 7.37, 10.999], [1.745, 2.012, 12.647], [6.396, 6.218, 6.393], [6.874, 9.192, 13.45], [6.425, 4.864, 7.33], [9.197, 1.808, 7.419], [8.804, 5.454, 13.615], [5.918, 7.503, 7.249], [6.14, 3.351, 6.753], [2.119, 2.193, 6.704], [5.834, 2.175, 7.823], [2.917, 2.81, 9.344], [3.899, 4.96, 5.676], [5.586, 9.984, 14.05], [10.445, 3.09, 5.445], [4.702, 3.563, 6.004], [6.249, 4.162, 12.987], [2.908, 1.406, 11.655], [0.27, 5.484, 10.701], [1.268, 3.292, 11.745], [5.351, 6.13, 11.586], [3.798, 2.304, 10.632], [4.322, 3.668, 11.323], [9.055, 0.812, 9.96], [7.493, 2.953, 5.871], [3.879, 4.963, 13.593], [7.743, 7.021, 10.508], [8.34, 9.861, 13.28], [0.715, 9.592, 18.558], [9.209, 6.753, 8.237], [0.376, 6.528, 6.419], [5.028, 0.92, 8.487], [2.534, 9.057, 13.604], [9.854, 1.72, 8.902], [5.696, 10.062, 7.987], [9.309, 6.097, 6.789], [1.32, 4.409, 7.4], [3.143, 6.002, 14.602], [7.401, 10.19, 22.155], [9.175, 6.268, 19.896], [2.148, 2.454, 23.921], [5.652, 3.826, 22.446], [7.396, 3.854, 18.566], [10.292, 8.456, 15.551], [3.903, 6.41, 23.548], [2.06, 3.499, 20.244], [2.151, 3.824, 22.448], [9.01, 5.28, 18.03], [9.151, 9.076, 22.448], [0.204, 1.914, 18.443], [5.654, 5.264, 23.972], [7.469, 7.596, 19.904], [0.288, 7.585, 19.822], [7.4, 7.664, 21.964], [0.403, 6.411, 23.548], [0.398, 7.663, 21.964], [9.151, 7.706, 23.921], [5.648, 1.101, 19.856], [3.534, 1.977, 15.782], [5.653, 0.014, 23.971], [5.682, 5.033, 18.755], [7.182, 6.501, 18.229], [3.558, 9.272, 18.47], [0.465, 4.524, 18.427], [2.148, 7.704, 23.923], [0.148, 8.432, 12.992], [2.15, 9.075, 22.45], [7.403, 6.411, 23.548], [3.896, 7.663, 21.965], [2.129, 8.825, 20.392], [0.402, 1.162, 23.546], [0.401, 10.189, 22.158], [2.47, 5.053, 17.924], [8.609, 8.949, 17.635], [8.69, 0.795, 19.788], [5.987, 4.864, 16.561], [0.398, 2.413, 21.962], [5.623, 6.423, 20.251], [9.054, 3.772, 16.707], [5.634, 10.358, 18.137], [7.402, 2.241, 19.863], [9.151, 0.014, 23.972], [3.895, 2.413, 21.962], [4.136, 9.185, 15.05], [0.403, 4.94, 22.159], [2.152, 0.013, 23.972], [2.243, 3.06, 16.8], [5.649, 2.456, 23.917], [9.27, 3.498, 20.302], [3.932, 7.55, 19.706], [2.154, 5.263, 23.973], [3.902, 1.162, 23.546], [9.149, 2.456, 23.917], [3.902, 4.939, 22.158], [5.649, 7.705, 23.92], [9.152, 3.827, 22.446], [5.869, 8.917, 19.735], [7.402, 1.162, 23.544], [3.901, 10.189, 22.158], [9.147, 8.751, 20.344], [2.521, 0.891, 19.668], [5.651, 9.077, 22.447], [3.956, 2.289, 19.756], [7.397, 2.415, 21.961], [5.62, 3.605, 20.353], [9.494, 0.289, 18.084], [9.153, 5.264, 23.972], [7.305, 1.145, 17.624], [7.402, 4.942, 22.156], [4.431, 1.348, 17.588], [0.454, 0.973, 12.883], [2.113, 6.483, 19.492], [6.328, 6.898, 16.136], [7.105, 3.025, 16.455], [6.52, 2.542, 13.546], [7.215, 7.908, 14.45], [0.4, 3.136, 19.686], [10.23, 0.735, 16.105], [3.997, 3.868, 18.466], [2.507, 2.215, 14.062], [5.505, 8.934, 16.63], [10.464, 7.027, 17.835], [2.549, 5.522, 16.01], [9.219, 7.342, 14.01], [4.197, 6.389, 18.084], [0.283, 2.755, 16.238], [0.131, 3.567, 14.352], [5.538, 2.287, 15.036], [0.665, 10.133, 14.551], [8.857, 0.931, 11.968], [4.273, 7.162, 14.937]]}, "structure_after_r2SCAN": {"cell_angstrom": [10.5, 10.5, 29.0], "elements": "Si O O Si Si O O O O Si O O O Si O Si O Si O O O O Si O Si Si Si Si O O Si O O O Si Si Si Si O O O O Si O O O Si O O O O O O O O Si O O O O O O O O O Si O Si O Si O Si O O O Hf O O Hf O Hf Hf Hf O O Hf Hf O Hf O O O Hf O Hf O O O O O Hf Hf O O Hf O Hf O O O O O O Hf Hf O O Hf O O O O O Hf O Hf O O O Hf O Hf O O O Hf Hf O O Hf O O O O O O In In Ge O Ge O O O O O O In O In O O In In O", "tags": "011110101110101011011100011100110011010010000101001111111101111000100001212211212121211222211211112122212211112111122122121122222212211212112121111111111111111111111", "positions_angstrom": [[6.169, 8.598, 8.408], [1.964, 6.82, 13.678], [10.054, 3.239, 9.563], [1.782, 8.126, 12.732], [9.376, 4.226, 13.572], [3.147, 6.063, 6.649], [1.994, 7.641, 11.197], [7.966, 6.501, 5.906], [5.411, 8.048, 9.709], [9.728, 8.158, 16.706], [7.004, 1.643, 12.29], [3.481, 0.656, 8.069], [8.204, 3.228, 14.303], [1.668, 5.991, 7.339], [6.349, 8.678, 11.992], [1.436, 3.488, 6.04], [8.882, 6.874, 16.125], [2.462, 10.239, 19.016], [7.749, 8.847, 8.6], [3.026, 0.292, 15.619], [4.996, 1.358, 10.063], [10.189, 8.062, 10.019], [9.06, 3.06, 6.386], [9.16, 4.525, 7.03], [2.323, 1.757, 8.256], [10.528, 4.002, 10.897], [4.907, 4.89, 12.302], [0.946, 6.985, 10.129], [2.502, 4.258, 5.027], [5.231, 5.897, 5.249], [8.711, 7.748, 9.374], [9.348, 3.612, 12.008], [0.892, 1.212, 8.778], [1.892, 6.64, 8.819], [6.207, 7.453, 10.976], [1.81, 2.207, 12.608], [6.396, 6.218, 6.393], [6.937, 9.345, 13.332], [6.425, 4.864, 7.33], [9.197, 1.808, 7.419], [8.969, 5.751, 13.442], [5.918, 7.503, 7.249], [6.14, 3.351, 6.753], [2.119, 2.193, 6.704], [5.834, 2.175, 7.823], [2.943, 2.833, 9.313], [3.899, 4.96, 5.676], [5.697, 10.206, 13.93], [10.445, 3.09, 5.445], [4.702, 3.563, 6.004], [6.295, 4.381, 12.923], [2.965, 1.526, 11.668], [0.276, 5.584, 10.654], [1.351, 3.447, 11.66], [5.284, 6.277, 11.573], [3.845, 2.377, 10.604], [4.374, 3.749, 11.294], [9.056, 0.828, 9.959], [7.493, 2.953, 5.871], [3.882, 5.1, 13.554], [7.725, 7.048, 10.493], [8.415, 9.958, 13.141], [0.978, 9.888, 18.407], [9.209, 6.753, 8.237], [0.376, 6.528, 6.419], [5.028, 0.92, 8.487], [2.699, 9.273, 13.475], [9.854, 1.72, 8.902], [5.696, 10.062, 7.987], [9.309, 6.097, 6.789], [1.32, 4.409, 7.4], [3.216, 6.23, 14.518], [7.664, 10.512, 22.011], [9.421, 6.584, 19.754], [2.41, 2.777, 23.777], [5.914, 4.148, 22.301], [7.633, 4.143, 18.439], [10.463, 8.765, 15.421], [4.166, 6.732, 23.404], [2.311, 3.824, 20.09], [2.413, 4.147, 22.304], [9.258, 5.574, 17.88], [9.413, 9.399, 22.304], [0.442, 2.205, 18.325], [5.916, 5.587, 23.828], [7.747, 7.912, 19.755], [0.55, 7.886, 19.68], [7.662, 7.987, 21.82], [0.666, 6.734, 23.404], [0.661, 7.986, 21.82], [9.413, 8.028, 23.777], [5.893, 1.401, 19.71], [3.717, 2.2, 15.707], [5.915, 0.337, 23.827], [5.925, 5.331, 18.645], [7.42, 6.791, 18.099], [3.814, 9.588, 18.352], [0.699, 4.833, 18.328], [2.41, 8.027, 23.779], [0.291, 8.722, 12.881], [2.413, 9.398, 22.305], [7.665, 6.733, 23.403], [4.158, 7.986, 21.821], [2.384, 9.14, 20.253], [0.664, 1.484, 23.402], [0.663, 10.511, 22.014], [2.699, 5.332, 17.856], [8.827, 9.219, 17.539], [8.925, 1.107, 19.647], [6.207, 5.128, 16.462], [0.66, 2.735, 21.818], [5.882, 6.74, 20.126], [9.301, 4.051, 16.611], [5.886, 10.645, 17.996], [7.644, 2.543, 19.743], [9.413, 0.337, 23.827], [4.157, 2.735, 21.818], [4.284, 9.379, 14.944], [0.665, 5.263, 22.014], [2.414, 0.336, 23.828], [2.484, 3.338, 16.718], [5.911, 2.778, 23.773], [9.512, 3.814, 20.166], [4.199, 7.866, 19.572], [2.416, 5.585, 23.829], [4.164, 1.484, 23.402], [9.411, 2.778, 23.773], [4.164, 5.262, 22.014], [5.911, 8.028, 23.776], [9.414, 4.149, 22.302], [6.136, 9.231, 19.579], [7.664, 1.485, 23.4], [4.163, 10.511, 22.014], [9.424, 9.071, 20.199], [2.755, 1.199, 19.55], [5.913, 9.399, 22.303], [4.207, 2.579, 19.615], [7.659, 2.738, 21.817], [5.87, 3.912, 20.223], [9.742, 0.573, 17.958], [9.415, 5.587, 23.827], [7.535, 1.42, 17.467], [7.664, 5.264, 22.012], [4.642, 1.62, 17.477], [0.521, 1.183, 12.858], [2.375, 6.793, 19.39], [6.487, 7.154, 16.061], [7.333, 3.305, 16.352], [6.658, 2.789, 13.48], [7.291, 8.08, 14.343], [0.64, 3.428, 19.563], [10.452, 1.035, 16.005], [4.254, 4.161, 18.342], [2.549, 2.397, 14.041], [5.69, 9.196, 16.504], [10.715, 7.331, 17.698], [2.639, 5.819, 15.953], [9.335, 7.659, 13.876], [4.444, 6.693, 17.956], [0.531, 3.057, 16.092], [0.277, 3.882, 14.234], [5.688, 2.526, 14.97], [0.952, 10.398, 14.515], [8.989, 1.088, 11.955], [4.38, 7.367, 14.808]]}, "run_times": ["melt and quench of 2 cells with the learned potential PET-MAD, 64 runs (165 atoms): 2,403 to 6,592 s each on 4 vCPUs (AMD EPYC, Intel Xeon).", "r²SCAN relaxation, 128 runs (165 atoms): 144 to 1,420 s each on 16 vCPUs (AMD EPYC, Intel Xeon).", "HSE06 single point, 4 runs (165 atoms): 436 to 690 s each on 16 vCPUs (AMD EPYC, Intel Xeon)."]}